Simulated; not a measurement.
{"formula": "Pt5InBi", "space_group": "P4/mmm", "property": "relaxed structure and formation energy", "method": {"name": "r²SCAN", "program": "dft", "known_error": "On alloys and other crystals with few anions or none in our tests, it missed measured formation enthalpies by 0.05 eV per atom and volumes by 1.5% on average. Its competing phases and elements may have used any of our builds. Put on one zero, their energies agreed within 0.13 meV per atom in nine of ten, but about one magnetic run in fifty ended in another state."}, "notes": ["A learned potential took the relaxation's first steps, and DFT finished it. No distortion of lower symmetry was looked for, except any that an order of spins or orbitals brings, so the crystal may be unstable against one.", "The values with spin–orbit coupling rest on a further run, with no atom moved. All the others leave it out. In our tests on four compounds of Pb, formation energies lay 0.12 eV per atom below measured enthalpies on average without the coupling, and 0.03 below with it.", "The hull is built from a list of measured and predicted phases of these elements, in the same method. Most of those were relaxed by a learned potential and then loosely by DFT, which in a few left the potential's cell as it was.", "In our tests the cohesive energies of 22 transition metals missed by 0.4 eV per atom on average, and a compound carries its elements' errors in proportion.", "Without spin–orbit coupling, which lowers free atoms of Tl, Pb, Bi and Po, the cohesive energy is too high.", "The states at the Fermi level are averaged over about 0.1 eV.", "A label such as Pt1 counts that element's sites, in the structure's order.", "The formation energy is relative to fcc Pt, tetragonal In and rhombohedral Bi.", "Our list of phases has no other structure of this formula, so none was compared."], "values": {"formation_energy_eV_per_atom": -0.271, "energy_above_hull_meV_per_atom": 56, "cohesive_energy_eV_per_atom": 5.0, "band_gap_eV": 0.0, "states_at_fermi_level_per_eV_per_atom": 0.32, "unenhanced_sommerfeld_coefficient_mJ_per_K2_per_mol_of_atoms": 0.75, "density_g_per_cm3": 16.94, "volume_Å3_per_atom": 18.19, "magnetic_order": "none", "formation_energy_with_spin_orbit_eV_per_atom": -0.2, "band_gap_with_spin_orbit_eV": 0.0, "states_at_fermi_level_with_spin_orbit_per_eV_per_atom": 0.28, "dimensions_of_bonding": 3, "is_polar": false, "nearest_neighbours_Å": {"Pt–Bi": 2.8, "Pt–In": 2.83, "Pt–Pt": 2.83}, "neighbours": {"Pt1": "8 Pt at 2.83 Å and 4 In at 2.84 Å [cuboctahedron]", "Pt2": "2 Bi at 2.80 Å, 6 Pt (2 at 2.83 and 4 at 2.84 Å) and 2 In at 2.83 Å", "In": "12 Pt (8 at 2.83 and 4 at 2.84 Å) [cuboctahedron]", "Bi": "8 Pt at 2.80 Å [distorted cube]"}, "lowest_mixture_of_other_formulas": [{"formula": "Pt3In", "space_group": "Pm-3m", "share_of_atoms": 0.571, "formation_energy_eV_per_atom": -0.433, "structure_is_from": "the Materials Project"}, {"formula": "PtBi", "space_group": "P6_3/mmc", "share_of_atoms": 0.286, "formation_energy_eV_per_atom": -0.277, "structure_is_from": "the Materials Project"}, {"formula": "Pt", "share_of_atoms": 0.143}], "energy_above_that_mixture_meV_per_atom": 56}, "structure": {"cell": {"a": 4.022, "c": 7.87}, "sites": [["Pt", "1a", 0, 0, 0], ["Pt", "4i", 0, 0.5, 0.2524], ["In", "1c", 0.5, 0.5, 0], ["Bi", "1b", 0, 0, 0.5]], "relaxed_in": "r²SCAN", "before_relaxation": {"source": "a calculated one from the Alexandria database", "space_group": "P4/mmm", "cell": {"a": 4.049, "c": 7.982}, "sites": [["Pt", "1a", 0, 0, 0], ["Pt", "4i", 0, 0.5, 0.252], ["In", "1c", 0.5, 0.5, 0], ["Bi", "1b", 0, 0, 0.5]]}}, "notes_on_the_results": {"notes": ["The relaxed crystal is itself among the listed phases, one built by analogy with a form of Pt₅InAs.", "No lower state came from starting with parallel spins."]}, "run_times": {"relaxation_and_ground_state": ["The learned potential PET-MAD, first guess at the structure, which DFT may not use (7 atoms): 10 s on 4 vCPUs (AMD EPYC).", "r²SCAN single point, 5 runs (7 atoms): from 7 s (294 k-points, light settings) to 15 s (720 k-points) on 4 vCPUs (AMD EPYC), summing to 53 s.", "r²SCAN relaxation (7 atoms, 294 k-points, 6 steps): 16 s on 4 vCPUs (AMD EPYC).", "r²SCAN single point with band energies (7 atoms, 384 k-points, bands at 160 k-points): 16 s on 4 vCPUs (AMD EPYC).", "r²SCAN single point with density of states (7 atoms, 144 k-points, 1,152-point k-mesh for the density of states): 14 s on 4 vCPUs (AMD EPYC).", "r²SCAN+SOC single point with density of states (7 atoms, 144 k-points, 1,152-point k-mesh for the density of states): 17 s on 16 vCPUs (AMD EPYC).", "Together these used 12 vCPU-minutes."]}}